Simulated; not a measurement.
{"formula": "Ge2SbS3", "space_group": "P2_1/m", "property": "electric field gradients and quadrupole couplings", "method": {"name": "r²SCAN+rVV10", "program": "dft", "known_error": "In our tests on 74 crystals, 83 quadrupole couplings of various elements lay typically 10% from the measured ones, and within 25% four times in five, though small ones can be far off."}, "notes": ["The gradients are for atoms at rest. Vzz is the tensor's principal value of largest size. A coupling is the size of eQVzz/h, for the isotope's tabulated quadrupole moment Q (Stone, IAEA, INDC(NDS)-0833, 2021). A site's number counts its element's sites in the structure's order.", "Spin–orbit coupling is left out, which can move the gradients at and beside Sb. In our tests it moved some heavy elements' by next to nothing, and Bi's in Bi₂Se₃ by over half."], "caution": "Some of these results are doubtful; see the notes after them.", "values": {"sites": {"Ge1": {"Vzz_1e21_V_per_m2": -7.97, "asymmetry": 0.37, "isotope": "73Ge", "quadrupole_coupling_size_MHz": 37.8, "highest_NQR_line_MHz": 6.22}, "Ge2": {"Vzz_1e21_V_per_m2": 7.35, "asymmetry": 0.98, "isotope": "73Ge", "quadrupole_coupling_size_MHz": 34.8, "highest_NQR_line_MHz": 5.32}, "Sb": {"Vzz_1e21_V_per_m2": -39.4, "asymmetry": 0.27, "Vzz_axis": "at 88° to its shortest bond (to S)", "isotope": "121Sb", "quadrupole_coupling_size_MHz": 517, "highest_NQR_line_MHz": 153}, "S1": {"Vzz_1e21_V_per_m2": -6.95, "asymmetry": 0.25, "isotope": "33S", "quadrupole_coupling_size_MHz": 11.7, "highest_NQR_line_MHz": 5.89}, "S2": {"Vzz_1e21_V_per_m2": -12.9, "asymmetry": 0.58, "isotope": "33S", "quadrupole_coupling_size_MHz": 21.6, "highest_NQR_line_MHz": 11.4}, "S3": {"Vzz_1e21_V_per_m2": -3.7, "asymmetry": 0.63, "isotope": "33S", "quadrupole_coupling_size_MHz": 6.21, "highest_NQR_line_MHz": 3.31}}}, "structure": {"cell": {"a": 7.527, "b": 3.557, "c": 10.541, "beta": 89.38}, "sites": [["Ge", "2e", 0.0119, 0.25, 0.3651], ["Ge", "2e", 0.3509, 0.25, 0.0454], ["Sb", "2e", 0.2534, 0.25, 0.7843], ["S", "2e", 0.522, 0.25, 0.2599], ["S", "2e", 0.8292, 0.25, 0.8974], ["S", "2e", 0.8137, 0.25, 0.5449]], "relaxed_in": "r²SCAN+rVV10", "starting_structure": "a calculated one from the Alexandria database"}, "ground_state": {"method": "r²SCAN+rVV10", "program": "dft", "energy_above_hull_meV_per_atom": 120, "magnetic_order": "none"}, "notes_on_the_results": {"notes": ["By Löwdin's projections, Sb's p orbital along the axis of Vzz holds 1.17 electrons, and the two across it 0.77 each on average. These counts move charge from anions to cations, so they compare only between sites with like neighbours, and to about 0.03 electron. In our tests such counts followed large changes of a gradient, but not always those of about 10%.", "At Ge1, Ge2, S1, S2 and S3, a coarser mesh of k-points may change the gradient by up to a quarter, or by 0.04 × 10²¹ V/m² where it is small.", "Where the asymmetry is near 1, Vzz's sign and axis say little."]}, "run_times": {"this_property": ["r²SCAN+rVV10 single point with electric field gradients, 2 runs (12 atoms): 11 s (330 k-points) and 21 s (648 k-points) on 16 vCPUs (AMD EPYC).", "r²SCAN+rVV10 single point (12 atoms, 330 k-points): 17 s on 16 vCPUs (AMD EPYC).", "Together these used 13 vCPU-minutes."]}}